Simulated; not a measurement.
{"material": "Mg₅Ga₂ on β-Ga₂O₃(100)", "family": "contacts to zinc oxide and gallium oxide", "design": {"semiconductor": "beta-Ga2O3", "face": "(100)", "contact": "Mg5Ga2"}, "name": "Mg₅Ga₂ on β-Ga₂O₃(100)", "semiconductor": "beta-Ga2O3", "semiconductor_face": "(100)", "contact": "Mg5Ga2", "contact_structure": "relaxed from COD 1522852", "contact_space_group": "Ibam", "spin": "none, so any magnetic order is left out", "terminating_element": null, "segregated_element": null, "method": "Periodic cells of alternating semiconductor and contact, each with two interfaces and its own orientation of the contact, which takes the strain. The learned potential PET-MAD chose each cell's endings and arrangement. The DFT code then relaxed all but the semiconductor's middle in r²SCAN (PAW, 480 eV). A barrier joins r²SCAN's Fermi level to the bulk's HSE06 band edges through the electrostatic potential in that middle. It and the interface energy are means of the cell's two interfaces. The interface energy is against the bulk semiconductor and the strained contact, whose strain energy is the learned potential's, at the chemical potentials given, which are in the middle of any range that is left free, and against the pure element for any added atoms. That with no reservoir has each cell at the potentials that favour it least, of those that the two crystals allow. A relaxation has settled once its forces are under 0.12 eV/Å and the next step promises under 0.03 eV, or once they are under 0.35 eV/Å and two steps have gained under 0.03 eV.", "check_against_measurements": {"summary": "This method failed its comparison with measurements on such contacts. Against published electron barriers of 28 contacts on ZnO and β-Ga₂O₃, it was 0.57 eV off (root mean square), and 0.28 eV too low on average. The difference between two contacts was 0.75 eV off, which is worse than the 0.25 eV of predicting none, as it makes barriers vary with the metal far more than measured ones do. Compounds and interface energies are unchecked. That comparison came before the search was made to favour stoichiometric faces, and a rerun of most of its cases was still worse than predicting none. The calculated gaps of ZnO and β-Ga₂O₃ are only 2.50 and 4.19 eV, against a measured 3.35 (as quoted in Allen's thesis, University of Canterbury, 2008) and 4.88 (as quoted by Mock et al., Physical Review B 96, 245205, 2017), so hole barriers are probably too low. So these values are this method's, and aren't known to be a real contact's.", "properties": {}}, "notes": ["every interface is clean and at 0 K; the search lets the outer 3 to 4 Å of each crystal mix, which for a reactive metal can take up most or all of the contact, as that may be only 11 Å thick", "the search is short and can miss the lowest arrangement, and the barriers have no image lowering or band bending", "the k-mesh is shifted to leave out the zone's centre, so states at a band's very edge aren't sampled; a negative barrier means that the Fermi level lies in the band, and its size is rough", "in choosing the cells, any more or less O than a stoichiometric face has was priced at whichever end of the semiconductor's range of chemical potentials favours it least"], "caution": "Some of these results are doubtful; see the notes after them.", "electron_barrier_eV": 0.14, "hole_barrier_eV": 4.04, "hse06_band_gap_eV": 4.19, "interface_energy_J_per_m2": -1.73, "interface_energy_with_no_reservoir_J_per_m2": -1.64, "values_are": "means over the cells", "cells_without_a_result": 0, "barrier_standard_error_eV": 0.36, "barrier_standard_error_is": "from the difference between a cell's two interfaces", "chemical_potentials_against_the_elements_eV": {"Ga": -0.25, "O": -3.31, "Mg": -0.1}, "cells": [{"contact_face": "(130)", "contact_strains_percent": [1.5, -6.6], "area_angstrom2": 70.6, "formula": "Ga87Mg39O112", "electron_barrier_eV": -0.04, "hole_barrier_eV": 4.22, "interface_energy_J_per_m2": -1.86, "rough_electron_barriers_at_the_semiconductors_upper_and_lower_faces_from_the_field_in_its_middle_eV": [0.07, -0.14], "k_mesh": [4, 2, 1], "largest_force_eV_per_angstrom": 0.051, "relaxation_settled": true, "thickest_mixed_layer_angstrom": 4.6, "contact_atoms": 54, "contact_atoms_over_3.6_angstrom_from_the_semiconductors": 16, "structure_from_the_learned_potential": {"lattice_angstrom": [[-6.077, 0.0, 0.0], [-3.038, -11.616, 0.0], [2.86, 0.199, 42.619]], "species": ["Ga", "Ga", "Ga", "Mg", "Ga", "Ga", "Ga", "Mg", "Mg", "Mg", "Mg", "Ga", "O", "O", "Ga", "O", "O", "Mg", "Mg", "Ga", "O", "O", "Mg", "O", "O", "Mg", "O", "O", "O", "O", "O", "Ga", "Ga", "O", "O", "O", "Ga", "Ga", "Ga", "Ga", "Ga", "Ga", "O", "O", "O", "O", "O", "O", "O", "O", "Ga", "Ga", "Ga", "Ga", "Ga", "Ga", "Ga", "Ga", "O", "O", "O", "O", "O", "O", "O", "O", "O", "O", "O", "O", "O", "O", "O", "O", "Ga", "Ga", "Ga", "Ga", "Ga", "Ga", "Ga", "Ga", "O", "O", "O", "O", "O", "O", "O", "O", "Ga", "Ga", "Ga", "Ga", "Ga", "Ga", "Ga", "Ga", "O", "O", "O", "O", "O", "O", "O", "O", "O", "O", "O", "O", "O", "O", "O", "O", "Ga", "Ga", "Ga", "Ga", "Ga", "Ga", "Ga", "Ga", "O", "O", "O", "O", "O", "O", "O", "O", "Ga", "Ga", "Ga", "Ga", "Ga", "Ga", "Ga", "Ga", "O", "O", "O", "O", "O", "O", "O", "O", "O", "O", "O", "O", "O", "O", "O", "O", "Ga", "Ga", "Ga", "Ga", "Ga", "Ga", "Ga", "Ga", "O", "O", "O", "O", "O", "O", "O", "O", "Ga", "Ga", "Ga", "Ga", "Ga", "Ga", "Ga", "Ga", "O", "O", "O", "O", "O", "O", "O", "O", "O", "O", "O", "Mg", "Mg", "Mg", "O", "Mg", "Mg", "Mg", "Ga", "O", "O", "O", "O", "Ga", "Mg", "Mg", "Mg", "Ga", "Ga", "Mg", "Ga", "Ga", "Ga", "Mg", "Mg", "Mg", "Ga", "Mg", "Mg", "Ga", "Mg", "Mg", "Mg", "Ga", "Mg", "Mg", "Ga", "Mg", "Mg", "Mg", "Ga", "Mg", "Mg", "Ga", "Mg", "Mg", "Mg", "Ga", "Mg", "Mg"], "cartesian_positions_angstrom": [[-1.288, -0.556, -17.691], [-1.658, -4.793, -17.397], [-4.244, -4.875, -17.374], [-5.897, -2.817, -16.66], [-2.674, -2.581, -16.452], [-7.317, -8.696, -16.104], [-4.58, -8.584, -16.094], [-6.024, -6.13, -15.605], [-2.9, -6.435, -15.51], [-6.052, -11.425, -15.393], [-3.055, -11.319, -15.343], [-1.552, -2.192, -14.077], [-1.518, -0.182, -14.077], [-7.591, -11.67, -14.115], [-7.586, -9.14, -13.744], [-5.89, -5.826, -13.649], [-3.154, -5.877, -13.632], [-4.508, -4.428, -13.224], [-4.554, -7.308, -13.143], [-4.574, -1.474, -13.0], [-3.14, -2.721, -12.981], [-6.001, -2.715, -13.03], [-4.568, -10.245, -12.891], [-3.122, -8.856, -12.842], [-5.982, -8.833, -12.827], [-7.557, -5.804, -12.654], [-4.56, -4.201, -11.144], [-1.514, -4.345, -11.139], [-4.574, -1.452, -11.096], [-7.585, -7.238, -11.084], [-4.548, -7.358, -11.055], [-6.14, -2.923, -10.929], [-2.98, -2.92, -10.928], [-1.52, -1.635, -10.968], [-4.556, -10.111, -10.938], [-7.592, -9.959, -10.942], [-3.009, -8.705, -10.866], [-6.101, -8.698, -10.86], [-4.552, -5.776, -10.063], [-7.598, -11.52, -9.984], [-1.519, -0.072, -9.948], [-1.515, -5.804, -9.879], [-6.071, -2.943, -9.004], [-3.049, -2.942, -9.006], [-6.026, -5.732, -8.992], [-3.079, -5.728, -8.993], [-3.025, -11.608, -8.975], [-6.092, -11.612, -8.979], [-3.034, -8.676, -8.949], [-6.075, -8.677, -8.946], [-1.521, -2.897, -7.914], [-4.56, -2.9, -7.906], [-7.594, -8.701, -7.868], [-4.554, -8.696, -7.874], [-6.075, -0.083, -7.025], [-6.062, -5.872, -7.021], [-3.043, -0.083, -7.026], [-3.049, -5.871, -7.021], [-7.593, -7.063, -7.058], [-1.52, -1.294, -7.047], [-4.558, -1.304, -7.019], [-4.554, -7.09, -6.998], [-1.518, -4.466, -6.932], [-4.557, -10.283, -6.916], [-7.595, -10.283, -6.912], [-4.556, -4.463, -6.908], [-3.039, -11.469, -5.077], [-6.076, -11.469, -5.077], [-6.08, -5.656, -5.072], [-3.032, -5.656, -5.071], [-3.038, -8.846, -4.931], [-6.076, -8.846, -4.931], [-6.076, -3.038, -4.931], [-3.038, -3.038, -4.931], [-7.596, -10.055, -4.864], [-4.557, -10.055, -4.864], [-4.557, -4.247, -4.864], [-1.519, -4.247, -4.864], [-6.076, -1.428, -4.054], [-3.038, -1.428, -4.054], [-6.076, -7.236, -4.054], [-3.038, -7.236, -4.054], [-4.557, -1.385, -3.02], [-1.519, -1.385, -3.02], [-4.557, -7.193, -3.02], [-7.596, -7.193, -3.02], [-7.596, -10.19, -2.931], [-4.557, -10.19, -2.931], [-4.557, -4.382, -2.931], [-1.519, -4.382, -2.931], [-6.076, -10.147, -1.897], [-3.038, -10.147, -1.897], [-3.038, -4.339, -1.897], [-6.076, -4.339, -1.897], [-4.557, -1.52, -1.087], [-1.519, -1.52, -1.087], [-4.557, -7.328, -1.087], [-7.596, -7.328, -1.087], [-3.038, -2.729, -1.02], [-6.076, -2.729, -1.02], [-3.038, -8.537, -1.02], [-6.076, -8.537, -1.02], [-3.038, -0.118, -0.913], [-6.076, -0.118, -0.913], [-3.038, -5.926, -0.913], [-6.076, -5.926, -0.913], [-4.557, -1.303, 0.913], [-1.519, -1.303, 0.913], [-4.557, -7.111, 0.913], [-7.596, -7.111, 0.913], [-7.596, -10.308, 1.02], [-4.557, -10.308, 1.02], [-4.557, -4.5, 1.02], [-1.519, -4.5, 1.02], [-6.076, -11.517, 1.087], [-3.038, -11.517, 1.087], [-3.038, -5.709, 1.087], [-6.076, -5.709, 1.087], [-4.557, -2.89, 1.897], [-1.519, -2.89, 1.897], [-4.557, -8.698, 1.897], [-7.596, -8.698, 1.897], [-3.038, -2.847, 2.931], [-6.076, -2.847, 2.931], [-3.038, -8.655, 2.931], [-6.076, -8.655, 2.931], [-3.038, -0.036, 3.02], [-6.076, -0.036, 3.02], [-3.038, -5.844, 3.02], [-6.076, -5.844, 3.02], [-4.557, -11.61, 4.054], [-7.596, -11.61, 4.054], [-1.519, -5.802, 4.054], [-4.557, -5.802, 4.054], [-3.038, -2.982, 4.864], [-6.076, -2.982, 4.864], [-3.038, -8.79, 4.864], [-6.076, -8.79, 4.864], [-1.519, -4.192, 4.931], [-4.557, -4.192, 4.931], [-7.596, -10.0, 4.931], [-4.557, -10.0, 4.931], [-1.518, -1.569, 5.072], [-4.56, -1.57, 5.07], [-7.595, -7.382, 5.07], [-4.556, -7.382, 5.068], [-3.039, -2.758, 6.896], [-6.08, -2.756, 6.903], [-6.073, -8.575, 6.909], [-3.037, -8.575, 6.916], [-6.076, -5.954, 7.009], [-3.039, -5.963, 7.011], [-3.041, -0.138, 7.024], [-6.078, -0.14, 7.044], [-4.56, -7.171, 7.026], [-7.593, -7.17, 7.027], [-4.559, -1.344, 7.026], [-1.524, -1.342, 7.031], [-3.043, -4.344, 7.842], [-6.075, -4.339, 7.852], [-6.07, -10.147, 7.898], [-3.032, -10.143, 7.908], [-1.527, -4.315, 8.92], [-4.553, -4.318, 8.932], [-7.584, -10.124, 8.976], [-4.566, -7.287, 8.981], [-4.558, -10.15, 8.982], [-7.582, -7.282, 8.985], [-4.557, -1.498, 8.984], [-1.54, -1.471, 8.999], [-3.037, -7.308, 9.97], [-6.08, -1.42, 9.974], [-6.073, -7.261, 9.997], [-3.056, -1.402, 10.004], [-1.523, -4.358, 10.806], [-4.565, -4.358, 10.826], [-7.6, -10.059, 10.918], [-4.521, -10.15, 10.916], [-3.043, -5.71, 10.959], [-6.1, -3.001, 10.976], [-3.035, -8.842, 11.0], [-6.076, -5.687, 11.008], [-6.133, -11.474, 11.027], [-9.084, -11.516, 11.052], [-6.042, -8.786, 11.084], [-3.033, -2.96, 11.09], [-4.547, -4.276, 12.799], [-1.564, -4.375, 12.804], [-4.615, -10.295, 12.908], [-2.952, -6.076, 12.956], [-6.1, -2.877, 12.99], [-3.06, -0.044, 13.051], [-7.568, -10.206, 13.076], [-3.06, -11.522, 13.08], [-5.574, -8.578, 13.076], [-6.1, -5.77, 13.091], [-3.042, -3.058, 13.136], [-1.61, -1.557, 13.449], [-4.579, -1.505, 13.475], [-7.445, -7.298, 13.388], [-4.591, -6.959, 13.609], [-7.999, -8.822, 14.341], [-4.573, -2.014, 15.411], [-1.55, -1.769, 15.435], [-4.566, -6.583, 15.523], [-2.925, -4.202, 15.838], [-6.204, -4.169, 15.95], [-7.637, -11.022, 16.926], [-3.32, -8.926, 16.407], [-5.984, -8.94, 16.279], [-4.6, -11.122, 17.194], [-7.593, -6.495, 16.7], [-3.079, -1.778, 18.121], [-6.099, -1.782, 18.097], [-1.569, -4.054, 18.193], [-4.54, -4.772, 18.116], [-4.662, -7.906, 18.663], [-7.626, -8.61, 18.527], [-6.082, -10.625, 19.645], [-3.085, -10.607, 19.674], [-7.66, -6.222, 19.828], [-4.596, -1.318, 20.408], [-6.117, -3.654, 20.565], [-3.098, -3.679, 20.647], [-4.615, -6.014, 20.641], [-1.544, -1.171, 21.183], [-6.154, -8.187, 21.678], [-3.097, -8.129, 21.692], [-4.594, -10.347, 22.207], [-7.576, -11.042, 22.348], [-4.722, -2.528, 23.172], [-1.662, -3.147, 23.052], [-6.184, -5.472, 22.907], [-3.255, -5.434, 23.162], [-1.429, -0.684, 24.283], [-7.676, -7.388, 24.048], [-3.096, -9.598, 24.467], [-6.058, -9.515, 24.571]]}, "structure_relaxed_in_r2scan": {"lattice_angstrom": [[-6.077, 0.0, 0.0], [-3.038, -11.616, 0.0], [2.903, 0.299, 42.406]], "species": ["Ga", "Ga", "Ga", "Mg", "Ga", "Ga", "Ga", "Mg", "Mg", "Mg", "Mg", "Ga", "O", "O", "Ga", "O", "O", "Mg", "Mg", "Ga", "O", "O", "Mg", "O", "O", "Mg", "O", "O", "O", "O", "O", "Ga", "Ga", "O", "O", "O", "Ga", "Ga", "Ga", "Ga", "Ga", "Ga", "O", "O", "O", "O", "O", "O", "O", "O", "Ga", "Ga", "Ga", "Ga", "Ga", "Ga", "Ga", "Ga", "O", "O", "O", "O", "O", "O", "O", "O", "O", "O", "O", "O", "O", "O", "O", "O", "Ga", "Ga", "Ga", "Ga", "Ga", "Ga", "Ga", "Ga", "O", "O", "O", "O", "O", "O", "O", "O", "Ga", "Ga", "Ga", "Ga", "Ga", "Ga", "Ga", "Ga", "O", "O", "O", "O", "O", "O", "O", "O", "O", "O", "O", "O", "O", "O", "O", "O", "Ga", "Ga", "Ga", "Ga", "Ga", "Ga", "Ga", "Ga", "O", "O", "O", "O", "O", "O", "O", "O", "Ga", "Ga", "Ga", "Ga", "Ga", "Ga", "Ga", "Ga", "O", "O", "O", "O", "O", "O", "O", "O", "O", "O", "O", "O", "O", "O", "O", "O", "Ga", "Ga", "Ga", "Ga", "Ga", "Ga", "Ga", "Ga", "O", "O", "O", "O", "O", "O", "O", "O", "Ga", "Ga", "Ga", "Ga", "Ga", "Ga", "Ga", "Ga", "O", "O", "O", "O", "O", "O", "O", "O", "O", "O", "O", "Mg", "Mg", "Mg", "O", "Mg", "Mg", "Mg", "Ga", "O", "O", "O", "O", "Ga", "Mg", "Mg", "Mg", "Ga", "Ga", "Mg", "Ga", "Ga", "Ga", "Mg", "Mg", "Mg", "Ga", "Mg", "Mg", "Ga", "Mg", "Mg", "Mg", "Ga", "Mg", "Mg", "Ga", "Mg", "Mg", "Mg", "Ga", "Mg", "Mg", "Ga", "Mg", "Mg", "Mg", "Ga", "Mg", "Mg"], "cartesian_positions_angstrom": [[-1.318, -0.552, -17.662], [-1.731, -4.818, -17.294], [-4.306, -4.909, -17.294], [-6.001, -2.849, -16.61], [-2.836, -2.579, -16.47], [-7.375, -8.666, -16.14], [-4.596, -8.729, -15.916], [-6.057, -6.219, -15.571], [-2.957, -6.513, -15.482], [-6.031, -11.4, -15.359], [-3.052, -11.268, -15.332], [-1.527, -2.195, -14.121], [-1.504, -0.197, -14.021], [-7.582, -11.628, -14.073], [-7.592, -9.088, -13.801], [-5.899, -5.82, -13.613], [-3.172, -5.874, -13.599], [-4.515, -4.417, -13.239], [-4.569, -7.295, -13.126], [-4.552, -1.472, -13.019], [-3.127, -2.728, -12.934], [-5.969, -2.726, -12.949], [-4.562, -10.203, -12.924], [-3.103, -8.828, -12.788], [-6.006, -8.817, -12.782], [-7.572, -5.791, -12.668], [-4.547, -4.212, -11.099], [-1.51, -4.338, -11.107], [-4.552, -1.439, -11.07], [-7.587, -7.229, -11.038], [-4.552, -7.355, -11.004], [-6.125, -2.914, -10.959], [-2.974, -2.911, -10.951], [-1.512, -1.638, -10.902], [-4.555, -10.104, -10.927], [-7.591, -9.941, -10.849], [-3.001, -8.692, -10.869], [-6.105, -8.693, -10.863], [-4.551, -5.769, -10.043], [-7.592, -11.531, -9.969], [-1.515, -0.057, -9.952], [-1.514, -5.783, -9.875], [-6.062, -2.943, -8.986], [-3.043, -2.942, -8.983], [-6.031, -5.732, -8.954], [-3.072, -5.732, -8.954], [-3.026, -11.603, -8.944], [-6.08, -11.604, -8.944], [-3.04, -8.666, -8.916], [-6.069, -8.667, -8.913], [-1.513, -2.892, -7.926], [-4.553, -2.9, -7.912], [-7.593, -8.698, -7.873], [-4.553, -8.689, -7.865], [-6.072, -0.09, -7.025], [-6.063, -5.875, -7.02], [-3.038, -0.09, -7.025], [-3.046, -5.875, -7.019], [-7.593, -7.075, -7.0], [-1.516, -1.305, -6.997], [-4.554, -1.312, -6.98], [-4.554, -7.093, -6.947], [-1.516, -4.46, -6.896], [-4.555, -10.28, -6.877], [-7.594, -10.28, -6.878], [-4.555, -4.461, -6.872], [-3.037, -11.462, -5.046], [-6.075, -11.462, -5.046], [-6.08, -5.648, -5.041], [-3.032, -5.648, -5.041], [-3.038, -8.846, -4.931], [-6.076, -8.846, -4.931], [-6.076, -3.038, -4.931], [-3.038, -3.038, -4.931], [-7.596, -10.055, -4.864], [-4.557, -10.055, -4.864], [-4.557, -4.247, -4.864], [-1.519, -4.247, -4.864], [-6.076, -1.428, -4.054], [-3.038, -1.428, -4.054], [-6.076, -7.236, -4.054], [-3.038, -7.236, -4.054], [-4.557, -1.385, -3.02], [-1.519, -1.385, -3.02], [-4.557, -7.193, -3.02], [-7.596, -7.193, -3.02], [-7.596, -10.19, -2.931], [-4.557, -10.19, -2.931], [-4.557, -4.382, -2.931], [-1.519, -4.382, -2.931], [-6.076, -10.147, -1.897], [-3.038, -10.147, -1.897], [-3.038, -4.339, -1.897], [-6.076, -4.339, -1.897], [-4.557, -1.52, -1.087], [-1.519, -1.52, -1.087], [-4.557, -7.328, -1.087], [-7.596, -7.328, -1.087], [-3.038, -2.729, -1.02], [-6.076, -2.729, -1.02], [-3.038, -8.537, -1.02], [-6.076, -8.537, -1.02], [-3.038, -0.118, -0.913], [-6.076, -0.118, -0.913], [-3.038, -5.926, -0.913], [-6.076, -5.926, -0.913], [-4.557, -1.303, 0.913], [-1.519, -1.303, 0.913], [-4.557, -7.111, 0.913], [-7.596, -7.111, 0.913], [-7.596, -10.308, 1.02], [-4.557, -10.308, 1.02], [-4.557, -4.5, 1.02], [-1.519, -4.5, 1.02], [-6.076, -11.517, 1.087], [-3.038, -11.517, 1.087], [-3.038, -5.709, 1.087], [-6.076, -5.709, 1.087], [-4.557, -2.89, 1.897], [-1.519, -2.89, 1.897], [-4.557, -8.698, 1.897], [-7.596, -8.698, 1.897], [-3.038, -2.847, 2.931], [-6.076, -2.847, 2.931], [-3.038, -8.655, 2.931], [-6.076, -8.655, 2.931], [-3.038, -0.036, 3.02], [-6.076, -0.036, 3.02], [-3.038, -5.844, 3.02], [-6.076, -5.844, 3.02], [-4.557, -11.61, 4.054], [-7.596, -11.61, 4.054], [-1.519, -5.802, 4.054], [-4.557, -5.802, 4.054], [-3.038, -2.982, 4.864], [-6.076, -2.982, 4.864], [-3.038, -8.79, 4.864], [-6.076, -8.79, 4.864], [-1.519, -4.192, 4.931], [-4.557, -4.192, 4.931], [-7.596, -10.0, 4.931], [-4.557, -10.0, 4.931], [-1.519, -1.577, 5.041], [-4.558, -1.578, 5.038], [-7.595, -7.391, 5.037], [-4.554, -7.391, 5.036], [-3.038, -2.763, 6.868], [-6.077, -2.761, 6.866], [-6.075, -8.584, 6.876], [-3.036, -8.58, 6.886], [-6.07, -5.952, 6.95], [-3.033, -5.959, 6.967], [-3.044, -0.132, 6.974], [-6.077, -0.129, 6.985], [-4.556, -7.17, 7.026], [-7.586, -7.17, 7.03], [-4.561, -1.342, 7.026], [-1.522, -1.337, 7.031], [-3.035, -4.35, 7.852], [-6.064, -4.349, 7.847], [-6.081, -10.156, 7.906], [-3.034, -10.152, 7.917], [-1.508, -4.342, 8.888], [-4.552, -4.338, 8.903], [-7.59, -10.129, 8.963], [-4.565, -7.287, 8.947], [-4.563, -10.163, 8.953], [-7.571, -7.282, 8.96], [-4.567, -1.482, 8.948], [-1.528, -1.457, 8.959], [-3.035, -7.321, 9.951], [-6.08, -1.416, 9.972], [-6.064, -7.249, 10.001], [-3.053, -1.45, 9.983], [-1.525, -4.342, 10.811], [-4.523, -4.325, 10.845], [-7.604, -10.064, 10.969], [-4.537, -10.183, 10.927], [-3.03, -5.744, 10.941], [-6.096, -2.992, 10.953], [-3.05, -8.859, 10.948], [-6.048, -5.672, 10.982], [-6.143, -11.514, 10.984], [-9.102, -11.518, 11.034], [-6.028, -8.796, 11.035], [-3.017, -3.037, 10.935], [-4.534, -4.23, 12.785], [-1.536, -4.435, 12.775], [-4.662, -10.335, 12.87], [-2.873, -6.207, 12.921], [-6.086, -2.825, 12.98], [-3.121, -0.136, 13.034], [-7.561, -10.187, 12.986], [-3.074, -11.486, 13.116], [-5.585, -8.592, 13.062], [-6.046, -5.762, 13.108], [-2.947, -3.3, 13.488], [-1.719, -1.641, 13.455], [-4.789, -1.351, 13.55], [-7.364, -7.355, 13.336], [-4.549, -6.986, 13.566], [-7.918, -8.847, 14.396], [-4.628, -2.005, 15.42], [-1.559, -1.817, 15.462], [-4.531, -6.641, 15.506], [-3.02, -4.306, 15.891], [-6.16, -4.222, 15.867], [-7.626, -11.032, 16.912], [-3.286, -8.946, 16.468], [-5.965, -8.931, 16.348], [-4.615, -11.154, 17.11], [-7.535, -6.474, 16.644], [-3.097, -1.75, 18.068], [-6.122, -1.738, 18.071], [-1.545, -4.026, 18.073], [-4.616, -4.741, 18.079], [-4.65, -7.855, 18.676], [-7.594, -8.513, 18.507], [-6.079, -10.618, 19.564], [-3.083, -10.537, 19.604], [-7.74, -6.152, 19.792], [-4.627, -1.286, 20.326], [-6.107, -3.617, 20.526], [-3.106, -3.597, 20.564], [-4.6, -5.961, 20.572], [-1.499, -1.118, 21.085], [-6.2, -8.168, 21.497], [-3.122, -8.078, 21.634], [-4.593, -10.296, 22.081], [-7.61, -10.968, 22.216], [-4.759, -2.432, 23.073], [-1.593, -3.081, 22.958], [-6.179, -5.474, 22.83], [-3.265, -5.342, 23.068], [-1.499, -0.567, 24.155], [-7.756, -7.277, 24.054], [-3.075, -9.564, 24.372], [-6.077, -9.405, 24.424]]}}, {"contact_face": "(130)", "contact_strains_percent": [1.5, -6.6], "area_angstrom2": 70.6, "formula": "Ga80Mg38O102", "electron_barrier_eV": 0.32, "hole_barrier_eV": 3.86, "interface_energy_J_per_m2": -1.6, "rough_electron_barriers_at_the_semiconductors_upper_and_lower_faces_from_the_field_in_its_middle_eV": [-0.39, 1.04], "k_mesh": [4, 2, 1], "largest_force_eV_per_angstrom": 0.085, "relaxation_settled": true, "thickest_mixed_layer_angstrom": 3.0, "contact_atoms": 52, "contact_atoms_over_3.6_angstrom_from_the_semiconductors": 25, "structure_from_the_learned_potential": {"lattice_angstrom": [[-6.077, 0.0, 0.0], [-3.038, -11.616, 0.0], [2.521, 3.8, 39.755]], "species": ["Ga", "Mg", "Mg", "Mg", "Ga", "Ga", "Mg", "Mg", "Mg", "Ga", "Mg", "Ga", "O", "O", "O", "O", "O", "O", "Mg", "Mg", "Mg", "Mg", "Ga", "Ga", "Ga", "Ga", "O", "O", "O", "O", "O", "O", "O", "O", "Ga", "Ga", "Ga", "Ga", "Ga", "Ga", "Ga", "Ga", "O", "O", "O", "O", "O", "O", "O", "O", "O", "O", "O", "O", "O", "O", "O", "O", "Ga", "Ga", "Ga", "Ga", "Ga", "Ga", "Ga", "Ga", "O", "O", "O", "O", "O", "O", "O", "O", "Ga", "Ga", "Ga", "Ga", "Ga", "Ga", "Ga", "Ga", "O", "O", "O", "O", "O", "O", "O", "O", "O", "O", "O", "O", "O", "O", "O", "O", "Ga", "Ga", "Ga", "Ga", "Ga", "Ga", "Ga", "Ga", "O", "O", "O", "O", "O", "O", "O", "O", "Ga", "Ga", "Ga", "Ga", "Ga", "Ga", "Ga", "Ga", "O", "O", "O", "O", "O", "O", "O", "O", "O", "O", "O", "O", "O", "O", "O", "O", "Ga", "Ga", "Ga", "Ga", "Ga", "Ga", "Ga", "Ga", "O", "O", "O", "O", "O", "O", "O", "O", "Ga", "Ga", "Ga", "Ga", "Ga", "Ga", "Ga", "Ga", "O", "O", "O", "O", "O", "O", "O", "O", "O", "O", "O", "O", "Mg", "Mg", "Mg", "Mg", "Mg", "Mg", "O", "Ga", "O", "O", "O", "Ga", "Mg", "Mg", "Ga", "Ga", "Ga", "Ga", "Ga", "Mg", "Ga", "Mg", "Mg", "Ga", "Mg", "Mg", "Ga", "Mg", "Mg", "Mg", "Ga", "Mg", "Mg", "Ga", "Mg", "Mg", "Mg", "Ga", "Mg", "Mg", "Ga", "Mg", "Mg", "Mg", "Ga", "Mg"], "cartesian_positions_angstrom": [[-5.329, -8.576, -15.179], [-6.745, -6.065, -15.158], [-3.661, -5.797, -14.977], [-2.295, -8.95, -14.556], [-6.281, -10.97, -14.603], [-5.468, -3.483, -14.484], [-4.236, -1.429, -13.121], [-1.525, -4.099, -13.016], [-5.15, -7.119, -12.868], [-2.098, -6.77, -12.749], [-4.416, -11.493, -12.677], [-4.228, -4.525, -12.524], [-1.438, -1.279, -11.241], [-4.528, -10.214, -11.196], [-4.47, -1.432, -11.166], [-7.627, -9.976, -11.114], [-1.402, -3.94, -11.093], [-4.734, -7.543, -11.059], [-3.132, -8.831, -10.816], [-6.06, -2.597, -10.735], [-2.867, -2.61, -10.71], [-6.016, -9.004, -10.678], [-1.574, -5.651, -10.309], [-4.613, -5.844, -10.219], [-7.572, -11.484, -10.102], [-4.511, -11.56, -9.912], [-6.149, -5.748, -9.189], [-3.073, -5.731, -9.19], [-6.081, -11.574, -9.008], [-9.037, -11.606, -8.986], [-6.028, -2.855, -8.835], [-3.076, -8.727, -8.868], [-3.006, -2.862, -8.827], [-6.107, -8.744, -8.798], [-1.476, -2.859, -7.809], [-7.644, -8.674, -7.826], [-4.52, -2.845, -7.8], [-4.575, -8.666, -7.807], [-3.056, -5.827, -7.106], [-6.106, -5.84, -7.108], [-3.029, -0.041, -7.012], [-6.045, -0.051, -7.003], [-4.578, -7.011, -7.044], [-7.63, -7.027, -7.034], [-1.497, -1.233, -6.973], [-4.528, -1.249, -6.912], [-4.558, -4.467, -6.908], [-1.516, -4.469, -6.905], [-4.549, -10.278, -6.874], [-7.602, -10.273, -6.862], [-3.037, -11.454, -5.034], [-6.067, -11.452, -5.038], [-6.082, -5.654, -5.074], [-3.043, -5.65, -5.071], [-3.038, -8.846, -4.931], [-6.076, -8.846, -4.931], [-6.076, -3.038, -4.931], [-3.038, -3.038, -4.931], [-7.596, -10.055, -4.864], [-4.557, -10.055, -4.864], [-4.557, -4.247, -4.864], [-1.519, -4.247, -4.864], [-6.076, -1.428, -4.054], [-3.038, -1.428, -4.054], [-6.076, -7.236, -4.054], [-3.038, -7.236, -4.054], [-4.557, -1.385, -3.02], [-1.519, -1.385, -3.02], [-4.557, -7.193, -3.02], [-7.596, -7.193, -3.02], [-7.596, -10.19, -2.931], [-4.557, -10.19, -2.931], [-4.557, -4.382, -2.931], [-1.519, -4.382, -2.931], [-6.076, -10.147, -1.897], [-3.038, -10.147, -1.897], [-3.038, -4.339, -1.897], [-6.076, -4.339, -1.897], [-4.557, -1.52, -1.087], [-1.519, -1.52, -1.087], [-4.557, -7.328, -1.087], [-7.596, -7.328, -1.087], [-3.038, -2.729, -1.02], [-6.076, -2.729, -1.02], [-3.038, -8.537, -1.02], [-6.076, -8.537, -1.02], [-3.038, -0.118, -0.913], [-6.076, -0.118, -0.913], [-3.038, -5.926, -0.913], [-6.076, -5.926, -0.913], [-4.557, -1.303, 0.913], [-1.519, -1.303, 0.913], [-4.557, -7.111, 0.913], [-7.596, -7.111, 0.913], [-7.596, -10.308, 1.02], [-4.557, -10.308, 1.02], [-4.557, -4.5, 1.02], [-1.519, -4.5, 1.02], [-6.076, -11.517, 1.087], [-3.038, -11.517, 1.087], [-3.038, -5.709, 1.087], [-6.076, -5.709, 1.087], [-4.557, -2.89, 1.897], [-1.519, -2.89, 1.897], [-4.557, -8.698, 1.897], [-7.596, -8.698, 1.897], [-3.038, -2.847, 2.931], [-6.076, -2.847, 2.931], [-3.038, -8.655, 2.931], [-6.076, -8.655, 2.931], [-3.038, -0.036, 3.02], [-6.076, -0.036, 3.02], [-3.038, -5.844, 3.02], [-6.076, -5.844, 3.02], [-4.557, -11.61, 4.054], [-7.596, -11.61, 4.054], [-1.519, -5.802, 4.054], [-4.557, -5.802, 4.054], [-3.038, -2.982, 4.864], [-6.076, -2.982, 4.864], [-3.038, -8.79, 4.864], [-6.076, -8.79, 4.864], [-1.519, -4.192, 4.931], [-4.557, -4.192, 4.931], [-7.596, -10.0, 4.931], [-4.557, -10.0, 4.931], [-1.52, -1.573, 5.067], [-4.558, -1.573, 5.067], [-7.596, -7.377, 5.074], [-4.555, -7.378, 5.073], [-6.074, -8.568, 6.898], [-6.08, -2.765, 6.903], [-3.034, -8.567, 6.905], [-3.042, -2.764, 6.908], [-6.078, -0.14, 7.005], [-3.041, -0.148, 7.003], [-6.075, -5.95, 7.019], [-3.04, -5.953, 7.041], [-1.52, -1.357, 7.022], [-4.563, -1.358, 7.023], [-4.559, -7.156, 7.032], [-7.593, -7.154, 7.035], [-6.07, -10.152, 7.851], [-3.034, -10.146, 7.861], [-6.084, -4.34, 7.887], [-3.045, -4.335, 7.895], [-7.584, -10.132, 8.936], [-4.558, -10.127, 8.938], [-1.522, -4.339, 8.962], [-4.57, -4.318, 8.962], [-1.517, -1.466, 8.971], [-4.572, -1.466, 8.978], [-4.561, -7.305, 8.992], [-7.574, -7.291, 9.0], [-3.042, -1.493, 9.968], [-3.032, -7.23, 9.977], [-6.084, -1.435, 9.984], [-6.063, -7.224, 10.017], [-7.59, -10.167, 10.829], [-4.547, -10.159, 10.835], [-1.56, -4.33, 10.897], [-4.559, -4.256, 10.898], [-3.044, -3.028, 10.989], [-6.065, -11.525, 10.973], [-3.012, -8.808, 10.987], [-6.046, -5.662, 11.011], [-3.046, -11.502, 11.028], [-3.056, -5.697, 11.035], [-6.127, -2.976, 11.039], [-6.069, -8.778, 11.11], [-4.558, -10.112, 12.808], [-7.547, -10.188, 12.819], [-1.465, -4.447, 12.918], [-4.618, -4.352, 12.974], [-3.112, -0.232, 12.971], [-3.011, -8.658, 13.001], [-6.435, -2.79, 13.03], [-6.056, -5.847, 13.034], [-3.022, -5.702, 13.059], [-9.103, -11.573, 13.148], [-4.715, -1.507, 13.296], [-6.064, -8.878, 13.2], [-4.474, -7.225, 13.425], [-7.454, -7.374, 13.437], [-1.492, -1.226, 13.73], [-3.841, -2.987, 14.147], [-4.46, -7.398, 15.392], [-7.518, -7.578, 15.43], [-1.751, -0.815, 15.655], [-5.823, -9.812, 15.824], [-3.086, -9.876, 15.79], [-4.411, -0.323, 15.89], [-6.017, -5.578, 16.864], [-4.426, -3.38, 16.816], [-2.877, -5.785, 16.939], [-1.456, -3.383, 17.156], [-5.926, -7.894, 18.158], [-5.993, -1.109, 17.781], [-4.436, -10.333, 18.187], [-7.532, -10.234, 18.146], [-2.93, -7.954, 18.513], [-3.052, -1.194, 18.549], [-4.436, -5.72, 19.424], [-7.452, -5.745, 19.478], [-2.887, -3.538, 19.771], [-5.92, -2.986, 19.817], [-8.999, -11.538, 20.436], [-5.997, -10.846, 20.504], [-4.433, -8.619, 20.925], [-7.489, -8.622, 20.943], [-2.881, -1.627, 21.687], [-5.928, -6.419, 21.837], [-1.316, -4.097, 22.319], [-4.412, -4.123, 22.21], [-5.93, -1.777, 22.389], [-2.863, -6.528, 22.439], [-4.497, -11.001, 23.04], [-7.551, -11.108, 23.129], [-2.926, -8.912, 23.458], [-6.189, -8.302, 24.021]]}, "structure_relaxed_in_r2scan": {"lattice_angstrom": [[-6.077, 0.0, 0.0], [-3.038, -11.616, 0.0], [2.602, 3.808, 39.61]], "species": ["Ga", "Mg", "Mg", "Mg", "Ga", "Ga", "Mg", "Mg", "Mg", "Ga", "Mg", "Ga", "O", "O", "O", "O", "O", "O", "Mg", "Mg", "Mg", "Mg", "Ga", "Ga", "Ga", "Ga", "O", "O", "O", "O", "O", "O", "O", "O", "Ga", "Ga", "Ga", "Ga", "Ga", "Ga", "Ga", "Ga", "O", "O", "O", "O", "O", "O", "O", "O", "O", "O", "O", "O", "O", "O", "O", "O", "Ga", "Ga", "Ga", "Ga", "Ga", "Ga", "Ga", "Ga", "O", "O", "O", "O", "O", "O", "O", "O", "Ga", "Ga", "Ga", "Ga", "Ga", "Ga", "Ga", "Ga", "O", "O", "O", "O", "O", "O", "O", "O", "O", "O", "O", "O", "O", "O", "O", "O", "Ga", "Ga", "Ga", "Ga", "Ga", "Ga", "Ga", "Ga", "O", "O", "O", "O", "O", "O", "O", "O", "Ga", "Ga", "Ga", "Ga", "Ga", "Ga", "Ga", "Ga", "O", "O", "O", "O", "O", "O", "O", "O", "O", "O", "O", "O", "O", "O", "O", "O", "Ga", "Ga", "Ga", "Ga", "Ga", "Ga", "Ga", "Ga", "O", "O", "O", "O", "O", "O", "O", "O", "Ga", "Ga", "Ga", "Ga", "Ga", "Ga", "Ga", "Ga", "O", "O", "O", "O", "O", "O", "O", "O", "O", "O", "O", "O", "Mg", "Mg", "Mg", "Mg", "Mg", "Mg", "O", "Ga", "O", "O", "O", "Ga", "Mg", "Mg", "Ga", "Ga", "Ga", "Ga", "Ga", "Mg", "Ga", "Mg", "Mg", "Ga", "Mg", "Mg", "Ga", "Mg", "Mg", "Mg", "Ga", "Mg", "Mg", "Ga", "Mg", "Mg", "Mg", "Ga", "Mg", "Mg", "Ga", "Mg", "Mg", "Mg", "Ga", "Mg"], "cartesian_positions_angstrom": [[-5.428, -8.474, -15.192], [-6.779, -6.016, -15.117], [-3.682, -5.771, -14.943], [-2.354, -8.938, -14.599], [-6.159, -10.918, -14.583], [-5.515, -3.494, -14.408], [-4.236, -1.406, -13.114], [-1.526, -4.144, -12.939], [-5.152, -7.054, -12.846], [-2.107, -6.824, -12.745], [-4.365, -11.497, -12.625], [-4.166, -4.482, -12.483], [-1.413, -1.282, -11.185], [-4.542, -10.213, -11.143], [-4.463, -1.432, -11.141], [-7.648, -9.977, -11.059], [-1.365, -3.952, -11.017], [-4.756, -7.54, -11.042], [-3.153, -8.82, -10.807], [-6.045, -2.605, -10.706], [-2.848, -2.624, -10.708], [-6.036, -8.993, -10.677], [-1.578, -5.683, -10.287], [-4.618, -5.813, -10.23], [-7.576, -11.495, -10.073], [-4.516, -11.56, -9.876], [-6.144, -5.761, -9.145], [-3.086, -5.735, -9.144], [-6.086, -11.58, -8.966], [-9.04, -11.603, -8.944], [-6.008, -2.844, -8.8], [-3.08, -8.72, -8.846], [-2.999, -2.848, -8.809], [-6.113, -8.751, -8.78], [-1.467, -2.861, -7.804], [-7.648, -8.675, -7.815], [-4.503, -2.838, -7.775], [-4.582, -8.658, -7.801], [-3.06, -5.833, -7.125], [-6.106, -5.844, -7.128], [-3.026, -0.044, -7.003], [-6.044, -0.057, -6.993], [-4.583, -7.019, -7.001], [-7.632, -7.032, -7.004], [-1.496, -1.241, -6.936], [-4.524, -1.25, -6.865], [-4.554, -4.466, -6.881], [-1.516, -4.469, -6.885], [-4.552, -10.277, -6.853], [-7.604, -10.276, -6.838], [-3.038, -11.447, -5.006], [-6.065, -11.444, -5.009], [-6.084, -5.646, -5.045], [-3.042, -5.643, -5.042], [-3.038, -8.846, -4.931], [-6.076, -8.846, -4.931], [-6.076, -3.038, -4.931], [-3.038, -3.038, -4.931], [-7.596, -10.055, -4.864], [-4.557, -10.055, -4.864], [-4.557, -4.247, -4.864], [-1.519, -4.247, -4.864], [-6.076, -1.428, -4.054], [-3.038, -1.428, -4.054], [-6.076, -7.236, -4.054], [-3.038, -7.236, -4.054], [-4.557, -1.385, -3.02], [-1.519, -1.385, -3.02], [-4.557, -7.193, -3.02], [-7.596, -7.193, -3.02], [-7.596, -10.19, -2.931], [-4.557, -10.19, -2.931], [-4.557, -4.382, -2.931], [-1.519, -4.382, -2.931], [-6.076, -10.147, -1.897], [-3.038, -10.147, -1.897], [-3.038, -4.339, -1.897], [-6.076, -4.339, -1.897], [-4.557, -1.52, -1.087], [-1.519, -1.52, -1.087], [-4.557, -7.328, -1.087], [-7.596, -7.328, -1.087], [-3.038, -2.729, -1.02], [-6.076, -2.729, -1.02], [-3.038, -8.537, -1.02], [-6.076, -8.537, -1.02], [-3.038, -0.118, -0.913], [-6.076, -0.118, -0.913], [-3.038, -5.926, -0.913], [-6.076, -5.926, -0.913], [-4.557, -1.303, 0.913], [-1.519, -1.303, 0.913], [-4.557, -7.111, 0.913], [-7.596, -7.111, 0.913], [-7.596, -10.308, 1.02], [-4.557, -10.308, 1.02], [-4.557, -4.5, 1.02], [-1.519, -4.5, 1.02], [-6.076, -11.517, 1.087], [-3.038, -11.517, 1.087], [-3.038, -5.709, 1.087], [-6.076, -5.709, 1.087], [-4.557, -2.89, 1.897], [-1.519, -2.89, 1.897], [-4.557, -8.698, 1.897], [-7.596, -8.698, 1.897], [-3.038, -2.847, 2.931], [-6.076, -2.847, 2.931], [-3.038, -8.655, 2.931], [-6.076, -8.655, 2.931], [-3.038, -0.036, 3.02], [-6.076, -0.036, 3.02], [-3.038, -5.844, 3.02], [-6.076, -5.844, 3.02], [-4.557, -11.61, 4.054], [-7.596, -11.61, 4.054], [-1.519, -5.802, 4.054], [-4.557, -5.802, 4.054], [-3.038, -2.982, 4.864], [-6.076, -2.982, 4.864], [-3.038, -8.79, 4.864], [-6.076, -8.79, 4.864], [-1.519, -4.192, 4.931], [-4.557, -4.192, 4.931], [-7.596, -10.0, 4.931], [-4.557, -10.0, 4.931], [-1.522, -1.58, 5.049], [-4.558, -1.58, 5.049], [-7.596, -7.384, 5.053], [-4.556, -7.386, 5.052], [-6.076, -8.576, 6.879], [-6.08, -2.773, 6.884], [-3.036, -8.573, 6.881], [-3.043, -2.771, 6.891], [-6.078, -0.143, 6.976], [-3.042, -0.15, 6.979], [-6.075, -5.95, 6.988], [-3.041, -5.95, 7.001], [-1.519, -1.361, 7.024], [-4.563, -1.362, 7.027], [-4.558, -7.158, 7.031], [-7.594, -7.155, 7.034], [-6.074, -10.16, 7.858], [-3.038, -10.156, 7.862], [-6.083, -4.351, 7.894], [-3.048, -4.346, 7.902], [-7.592, -10.145, 8.915], [-4.558, -10.139, 8.919], [-1.524, -4.361, 8.944], [-4.57, -4.333, 8.951], [-1.515, -1.476, 8.951], [-4.576, -1.477, 8.961], [-4.554, -7.307, 8.965], [-7.585, -7.294, 8.972], [-3.042, -1.516, 9.958], [-3.035, -7.248, 9.976], [-6.086, -1.446, 9.987], [-6.066, -7.268, 9.998], [-7.582, -10.162, 10.835], [-4.567, -10.154, 10.847], [-1.555, -4.374, 10.909], [-4.559, -4.283, 10.921], [-3.036, -3.067, 10.934], [-6.066, -11.549, 10.946], [-3.016, -8.816, 10.98], [-6.041, -5.707, 10.982], [-3.054, -11.497, 10.993], [-3.054, -5.725, 11.027], [-6.136, -3.004, 11.001], [-6.078, -8.828, 11.025], [-4.574, -10.12, 12.793], [-7.554, -10.222, 12.8], [-1.446, -4.498, 12.877], [-4.62, -4.378, 12.921], [-3.126, -0.289, 12.946], [-3.02, -8.668, 13.015], [-6.435, -2.831, 13.014], [-6.032, -5.913, 13.032], [-3.022, -5.71, 13.096], [-9.098, -11.606, 13.119], [-4.726, -1.554, 13.194], [-6.096, -8.98, 13.38], [-4.415, -7.218, 13.476], [-7.415, -7.43, 13.456], [-1.482, -1.254, 13.644], [-3.906, -2.994, 14.164], [-4.431, -7.422, 15.461], [-7.516, -7.541, 15.494], [-1.694, -0.854, 15.601], [-5.837, -9.849, 15.851], [-3.015, -9.953, 15.769], [-4.295, -0.33, 15.918], [-5.977, -5.507, 16.792], [-4.406, -3.3, 16.865], [-2.902, -5.656, 16.841], [-1.426, -3.332, 17.038], [-5.922, -7.779, 18.141], [-6.0, -0.986, 17.699], [-4.413, -10.209, 18.156], [-7.521, -10.14, 18.108], [-2.964, -7.827, 18.321], [-2.99, -1.082, 18.443], [-4.447, -5.595, 19.325], [-7.473, -5.64, 19.371], [-2.897, -3.416, 19.667], [-5.957, -2.842, 19.712], [-8.95, -11.387, 20.413], [-5.997, -10.729, 20.42], [-4.401, -8.504, 20.816], [-7.484, -8.513, 20.85], [-2.932, -1.513, 21.574], [-5.948, -6.335, 21.753], [-1.343, -3.985, 22.143], [-4.444, -4.035, 22.078], [-5.918, -1.686, 22.269], [-2.866, -6.433, 22.321], [-4.523, -10.925, 22.944], [-7.59, -11.068, 23.158], [-2.902, -8.855, 23.241], [-6.2, -8.228, 23.939]]}}], "notes_on_the_results": {"notes": ["in cells 1 and 2 one or more of the contact's atoms have at least four O neighbours, as in their oxide, which the mixed layer's thickness can miss; the barrier is that of this reacted interface", "at electron barriers under 0.31 eV the Fermi level is inside r²SCAN's own conduction band, whose electrons may hold the barrier up", "in all of its cells the two crystals have mixed, so the interface isn't abrupt: the barrier there is that of the mixed layer found, and not of the contact's own crystal and face, and the interface energy includes the heat of that reaction, as far as this thin cell and short search let it go", "the search could add or remove atoms at the chemical potentials given, as if from a reservoir, and the interface energy includes what that gained; had the two crystals been their only source, with pure elements left over, the same cells would give −1.64 J/m², or less if those elements reacted in turn", "the valence edge is the highest level on the k-mesh, without spin–orbit coupling, so the gap and the hole barrier may be a little over this method's converged values"]}, "run_times": ["structure search with the learned potential PET-MAD, 2 runs (220 to 238 atoms): 829 to 948 s each on 16 vCPUs (AMD EPYC).", "r²SCAN relaxation, 2 runs (220 to 238 atoms): 439 to 497 s each on 16 vCPUs (AMD EPYC).", "r²SCAN single point (238 atoms): 1,488 s on 16 vCPUs (Intel Xeon).", "r²SCAN single point (220 atoms): 162 s on 16 vCPUs (AMD EPYC)."]}